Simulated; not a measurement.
{"formula": "Ag3Cd2Cl8", "space_group": "C2/m", "property": "effective masses", "method": {"name": "r²SCAN+rVV10 without spin–orbit coupling or phonons, as the bare bands' conductivity masses, averaged over each edge's carriers at 300 K", "program": "The DFT code and BoltzTraP2 26.3.1"}, "notes": ["A carrier's mass is the harmonic mean over directions.", "The distance to the next band is the least at one k-point, among the states within 0.1 eV of the edge.", "The masses are averaged over magnetic domains.", "The moments are held in their order, which a real crystal may have lost at 300 K. Another order, even of nearly the same energy, can halve or double a heavy mass.", "Values are capped at 50 mₑ. A heavier mass is only rough, and the interpolation's noise can make it far too light.", "The remaining notes are on the crystal's structure and ground state.", "r²SCAN+rVV10 can choose the wrong magnetic order, or give one to a crystal that really has none."], "caution": "Some of these results are doubtful; see the notes after them.", "structure": {"cell": {"a": 12.581, "b": 7.576, "c": 6.553, "beta": 93.69}, "sites": [["Ag", "2a", 0, 0, 0], ["Ag", "4h", 0, 0.2383, 0.5], ["Cd", "4i", 0.2702, 0, 0.0173], ["Cl", "4i", 0.1206, 0, 0.6673], ["Cl", "4i", 0.395, 0, 0.3434], ["Cl", "8j", 0.1427, 0.2408, 0.1643]], "relaxed_in": "r²SCAN+rVV10", "starting_structure": "a calculated one from the Alexandria database"}, "values": {"electron_mass_mₑ": 8.8, "electron_masses_by_direction_mₑ": {"along b": 3.5, "at 7° from [101]": 22, "at 28° from [10−1]": "over 50"}, "electron_density_of_states_mass_mₑ": 11, "effective_density_of_conduction_states_at_300_K_per_cm3": 9.5e+20, "distance_to_the_next_conduction_band_of_its_spin_eV": 2.3, "hole_mass_mₑ": 3.2, "hole_masses_by_direction_mₑ": {"at 5° from [101]": 1.9, "along b": 2.8, "at 29° from c": 22}, "hole_density_of_states_mass_mₑ": 4.5, "effective_density_of_valence_states_at_300_K_per_cm3": 2.4e+20, "distance_to_the_next_valence_band_of_its_spin_eV": 0.01}, "ground_state": {"method": "r²SCAN+rVV10", "program": "dft", "energy_above_hull_meV_per_atom": 47, "magnetic_order": "antiferromagnetic"}, "notes_on_the_results": {"notes": ["Electrons: 3.50 mₑ along b, 22.4 at 7° from [101] and 98 at 28° from [10−1], with a harmonic mean of 8.80. Their density-of-states mass, with all bands and valleys, is 11.3 mₑ. At the edge's own wavevector, the next band of its spin lies 3.97 eV higher. Among the states within 0.1 eV of the edge, that vertical distance falls to about 2.30 eV.", "The gap of these bands, 0.22 eV, is well under HSE06's, 0.65, so their edges may be other states than the real ones, or have other shapes.", "The magnetic cell is twice as large as the crystal's primitive cell. That folds the bands, so the next band can be the same one, brought from another wavevector.", "The remaining notes are on the crystal's structure and ground state.", "In r²SCAN+rVV10, a gap as narrow as this crystal's is often half the real one, or less."], "on_the_method": {"known_error": "We have no test on magnets or on bands as narrow as its electrons' and holes', whose masses depend strongly on the functional, and whose real carriers often hop as small polarons."}}, "run_times": {"this_property": ["r²SCAN+rVV10 single point with band energies, 9 runs (26 atoms, 192 k-points, spin-polarised): from 70 s (bands at 151 k-points) to 3.8 min (bands at 160 k-points) on 16 vCPUs, summing to 22 min.", "BoltzTraP2, band interpolation and Boltzmann transport (26 atoms, 18 bands, 587 irreducible k-points): 7 s on 4 vCPUs (AMD EPYC).", "Together these used 5.9 vCPU-hours."]}}